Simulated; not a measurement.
{"formula": "V3Cr7", "space_group": "C2/m", "property": "magnetocrystalline anisotropy and orbital moments", "method": {"name": "r²SCAN with spin–orbit coupling, in the projected form, by second variation, summed by tetrahedra, without the spins' canting", "program": "dft", "known_error": "On 20 ferromagnetic metals in our tests, given their measured structures and orders, it had the measured easy direction for 16 and the anisotropy constant within a factor of two for 10, but another order can reverse its sign. r²SCAN has no unique form for spins that can tilt. On 60 random magnets with small cells, in the DFT code but with smearing, older PAW data and coarser k-meshes, the spin–orbit part in its multicollinear form, which we trust less, differed from the projected form's by a median of 21%, and had the other sign for 6."}, "notes": ["In the calculated order, spins are opposed in all of the Cr2–V2 pairs at 2.52 Å and in all of the Cr4–V2 pairs at 2.54 Å. An element's sites are numbered as they come in the structure. The real crystal's pattern can be another.", "The anisotropy is for 0 K, and includes the dipolar energy. We haven't tested the orbital moments against measurements.", "The remaining notes are on the crystal's structure and ground state.", "r²SCAN can give a metal moments that are too large, or that the real one lacks, and can choose the wrong order."], "values": {"anisotropy_constant_MJ_per_m3": 0.039, "anisotropy_energy_meV_per_magnetic_atom": 0.0031, "easy_axis": "[0.15 0 1]", "hard_axis": "[1 0 −0.30]", "direction_is_clear_of_the_k_point_error": true, "spin_magnetisation_T": 0.17, "orbital_moments_μB": {"spins along [0.15 0 1]": {"V1": -0.02, "V2": -0.02, "Cr1": -0.01, "Cr2": -0.01, "Cr3": -0.014, "Cr4": -0.008}, "spins along b": {"V1": -0.019, "V2": -0.019, "Cr1": -0.009, "Cr2": -0.009, "Cr3": -0.013, "Cr4": -0.009}}}, "structure": {"cell": {"a": 12.507, "b": 4.186, "c": 5.095, "beta": 105.45}, "sites": [["V", "2a", 0, 0, 0], ["V", "4i", 0.199, 0, 0.8066], ["Cr", "2c", 0, 0, 0.5], ["Cr", "4i", 0.1998, 0, 0.3015], ["Cr", "4i", 0.3993, 0, 0.5989], ["Cr", "4i", 0.4006, 0, 0.1009]], "relaxed_in": "r²SCAN", "starting_structure": "a calculated one from the Alexandria database"}, "ground_state": {"method": "r²SCAN", "program": "dft", "energy_above_hull_meV_per_atom": null, "magnetic_order": "ferrimagnetic"}, "notes_on_the_results": {"notes": ["Spin–orbit coupling is added to the collinear state by second variation. In r²SCAN the spin moments within atomic spheres are V1 −1.31, V2 −1.24, Cr1 2.16, Cr2 2.08, Cr3 −2.32, Cr4 2.06 μB. The magnetic atoms are taken to be those of V1, V2, Cr1, Cr2, Cr3 and Cr4.", "The easiest direction is [0.15 0 1]. Spins along b cost 0.0031 meV per magnetic atom more, and along [1 0 −0.30], the hardest, 0.0033. The barrier between the first two is K = 0.0391 MJ/m³, to within about 0.0047 from the k-points and how they are summed.", "In meV per magnetic atom, the energy along b less that along [0.15 0 1] is made of +0.0037 from spin–orbit coupling in second variation with smearing, −0.0005 from removing the smearing and −0.0001 from the dipolar fields between the atoms (without a sample's shape). Half the change in each element's spin–orbit energy is V +0.0028, Cr +0.0009. That splits what two elements cause together equally between them, and would add up to the first part if second order were exact.", "Orbital moments are means over a site's atoms, projected on orthogonalised (Löwdin) atomic orbitals, in second variation, and positive where parallel to the atom's spin.", "The anisotropy field 2|K|/M would be 0.58 T and the hardness 1.32, but no field, magnetic hardness or energy product is given as a value where μ₀M is under 0.2 T.", "The dipolar part is summed over the spin density of the run without spin–orbit coupling. It leaves out each atom's field on itself, taking an atom to be all the points that lie nearest to it. With touching spheres as the atoms, it would be −0.0002 meV per magnetic atom, in place of −0.0001.", "In its projected form, r²SCAN sees the spin density only along the direction that is being tested, so a tilt of the spins away from that direction has no exchange field. Symmetry lets the spins cant when they lie along some of these directions. The projected form leaves out the energy of that canting, which can exceed the whole anisotropy, and reverse its sign.", "The finest k-mesh has 2,592 points. The directions' energies are summed on it by tetrahedra, which have no smearing but converge more slowly with the k-mesh. The density, the spin and orbital moments and the elements' shares have a Gaussian smearing of 0.1 eV. The PAW data and the cutoff, of 528 eV, are the defaults of the DFT code.", "The remaining notes are on the crystal's structure and ground state.", "The energy above the hull isn't given."]}, "run_times": {"this_property": ["r²SCAN single point (10 atoms, 324 k-points, spin-polarised): 32 s on 8 vCPUs (Intel Xeon).", "NumPy and SciPy, dipolar sum over the spin density: 6 s on 8 vCPUs (Intel Xeon).", "r²SCAN single point with force-theorem magnetic anisotropy, continued from the converged state (10 atoms, 324 k-points, 2,592-point k-mesh for the non-self-consistent bands, spin-polarised): 5.8 min on 8 vCPUs (Intel Xeon).", "Together these used 52 vCPU-minutes."]}}